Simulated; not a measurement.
{"material": "amorphous SiO₂/largely crystalline HfO₂ with an oxide layer of 50% Ca and 50% Mg, at 10.9×10¹⁴ cations/cm²", "family": "thinner and thicker dipole layers between amorphous silica and largely crystalline hafnia", "design": {"dopant": "Ca", "codopant": "Mg", "share": 50, "cations": 12}, "added_cations_1e14_per_cm2": {"Ca": 5.44, "Mg": 5.44}, "method": "Learned potentials made this structure. NEP89 quenched the two films, and PET-MAD relaxed them, and then, with every mass set to 25 u, melted the middle of the stack at 5000 K, held it at 3200 K for 4.5 ps, cooled it to 1400 K in 9 ps and then to 100 K, and relaxed it. r²SCAN at 500 eV (PAW, Γ point, dipole correction) then relaxed it for up to 12 steps, towards 0.12 eV/Å. Atoms tagged 0 stayed where the potentials put them, and those tagged 2 moved as one body. The undoped stacks' and crystalline oxides' values were calculated beforehand in the DFT code, with the same PAW files. A threshold shift is the vacuum step of a blank, which is the same stack with a layer of HfO₂, less this stack's. The blank's layer has as many cations as this one. What HSE06 adds to the blank is taken from a blank with eight. No cell was tested for whether bonds still join the silica to the hafnia.", "check_against_measurements": "At this dose the method failed its check. With La, Al and Y, mean shifts from the blank were 0.37 V off, where predicting no shift gives 0.29, though the three came out in the measured order. From the stack with no layer, which wasn't the check's zero, they were 0.20 V off. The measured values were interpolated or scaled from other doses, and the other elements and quantities are unchecked at this one. No measured shift was compared for Ca. Measured with Mg alone, in other stacks: −0.2 V (Ritzenthaler et al., ICICDT 2015) and −0.5 V (Sato et al., VLSI Symposium 2008), both at unknown doses.", "limits": "There is no silicon channel, gate metal or fixed charge, and the layer was put at the interface by hand. The potentials have no explicit long-range electrostatics. PET-MAD's energies favour large dipoles more than r²SCAN's do, so it probably exaggerates differences between layers. The slab's free faces can set its gap. The melt's height is fixed by an assumed volume for each oxide, which the added thickness mostly repeats.", "note": "This is one small glass. Its step scatters from glass to glass by 0.6 to 1.2 V, depending on the layer, so only the mean of many is a prediction. A state's shares are as the DFT code divides it among the atoms, and another division would give other shares.", "zero_of_the_shifts": "The blank only adds HfO₂ to HfO₂, which should shift nothing, yet its vacuum step lies 0.41 ± 0.05 V from that of the stack with no layer, for an unknown cause. So the zero of these shifts is unsure by about that much, and those from the blank were mostly more negative than the measured ones.", "threshold_shift_of_all_cells_V": {"mean": -1.0, "standard_error": 0.08, "cells": 127, "mean_from_the_stack_with_no_layer": -0.579}, "r2SCAN": {"vacuum_step_hafnia_less_silica_eV": 0.571, "slab_gap_eV": 3.396, "highest_filled_state_shares": {"O": 0.96, "Si": 0.0, "Hf": 0.04, "Mg": 0.0, "Ca": 0.0}, "lowest_empty_state_shares": {"O": 0.67, "Si": 0.22, "Hf": 0.02, "Mg": 0.04, "Ca": 0.05}, "threshold_shift_V": -3.118, "largest_force_left_eV_per_angstrom": 0.439, "dopants": {"Ca": {"effective_coordination_number": 5.23, "oxygen_bond_angstrom": 2.347, "share_of_its_oxygens_on_Si": 0.46, "share_of_its_oxygens_on_Hf": 0.57}, "Mg": {"effective_coordination_number": 4.38, "oxygen_bond_angstrom": 2.043, "share_of_its_oxygens_on_Si": 0.53, "share_of_its_oxygens_on_Hf": 0.53}}, "Si_O_Si_bridges": 42, "oxygens_on_one_Si": 12, "O_O_bonds": 0}, "structure_from_the_learned_potentials": {"cell_angstrom": [10.5, 10.5, 29.0], "elements": "O O Si O O O O Si Si O O Si O O O Si O O Si Si Si O O Si O O O Si O O Si Si O O O O O Si Si O O O Si Si O O Si O O Si O O O O O O O O O Si O Si Si O O O O Si Si O O Si Hf O O O Hf Hf O O O Hf O Hf O Hf Hf O O Hf Hf O O O O Hf O O O O Hf Hf O Hf Hf O O O O O O O O O Hf Hf Hf Hf O O O O O Hf O O Hf O O O O Hf O O O Hf Hf O O O Hf O O O Mg O Mg O Ca Mg O Ca O O Ca Mg O O Ca O Ca O Mg O Ca Mg O O", "tags": "100010111010110001101101111100110011101101010001000101011110010100001000112212121111212222222122211212122112112211121222122111111112122211221221111111111111111111111111", "positions_angstrom": [[9.221, 2.703, 10.325], [0.514, 7.755, 7.95], [7.578, 5.099, 5.988], [5.448, 2.96, 7.342], [4.537, 7.433, 13.692], [6.96, 9.418, 5.771], [10.11, 9.686, 12.891], [7.854, 2.505, 11.2], [2.583, 0.644, 9.428], [1.35, 4.02, 5.404], [3.528, 2.218, 12.878], [0.034, 3.964, 6.388], [1.305, 1.734, 9.669], [2.138, 0.017, 13.234], [3.249, 5.728, 5.634], [6.077, 6.374, 8.242], [7.47, 6.648, 5.414], [9.777, 6.142, 9.649], [0.295, 2.568, 10.679], [3.808, 7.034, 6.398], [5.616, 4.7, 10.622], [6.846, 3.756, 11.016], [5.039, 7.69, 5.569], [1.504, 5.163, 13.71], [0.641, 6.85, 11.708], [8.81, 5.789, 12.052], [0.135, 1.116, 14.538], [4.84, 7.205, 12.137], [6.71, 7.757, 7.675], [0.316, 5.029, 7.58], [7.918, 0.299, 9.218], [3.732, 3.102, 14.264], [4.504, 6.445, 7.772], [2.979, 3.756, 7.475], [2.438, 4.128, 14.52], [3.156, 0.314, 10.91], [0.5, 4.193, 10.937], [4.164, 3.02, 8.299], [10.123, 5.578, 11.178], [0.437, 1.756, 12.087], [4.05, 3.232, 5.151], [1.89, 6.127, 9.569], [5.555, 2.891, 5.736], [0.544, 0.471, 13.092], [9.461, 0.794, 8.582], [3.743, 1.508, 8.708], [9.966, 0.881, 7.052], [7.216, 1.23, 10.409], [0.534, 10.145, 6.74], [2.902, 4.169, 5.884], [2.411, 9.718, 8.479], [6.249, 6.008, 9.776], [6.595, 4.036, 5.224], [5.066, 5.553, 11.87], [0.008, 2.388, 6.776], [10.497, 4.501, 13.736], [4.84, 10.41, 13.028], [2.387, 5.293, 12.313], [8.147, 9.452, 10.016], [0.559, 6.25, 8.59], [9.084, 4.483, 5.822], [3.518, 0.621, 12.482], [1.488, 8.949, 7.394], [4.573, 3.913, 9.646], [8.576, 0.774, 6.242], [6.12, 1.372, 5.561], [6.996, 5.216, 7.523], [7.029, 0.372, 6.497], [2.191, 6.447, 11.166], [2.605, 8.134, 6.508], [6.599, 0.377, 8.121], [6.583, 7.89, 6.05], [2.032, 0.124, 19.474], [0.12, 3.07, 18.416], [6.674, 5.373, 23.841], [1.755, 0.125, 22.035], [4.016, 1.582, 17.389], [2.866, 8.872, 22.317], [7.173, 9.303, 17.664], [9.532, 3.623, 21.836], [7.94, 3.942, 18.096], [3.963, 5.701, 18.37], [7.466, 9.331, 14.694], [1.534, 3.742, 19.733], [4.232, 1.875, 23.805], [0.64, 7.137, 16.508], [0.28, 0.121, 23.422], [4.285, 0.125, 21.841], [9.481, 1.874, 23.796], [2.869, 1.874, 22.326], [8.116, 5.372, 22.313], [9.479, 5.377, 23.792], [6.676, 8.868, 23.841], [2.345, 1.946, 20.253], [1.423, 1.873, 23.849], [5.531, 0.119, 23.426], [4.283, 3.622, 21.842], [2.222, 6.943, 17.88], [7.097, 5.953, 15.023], [7.002, 3.62, 22.034], [6.663, 6.934, 19.757], [5.529, 7.12, 23.419], [2.446, 8.75, 20.179], [5.53, 3.621, 23.427], [8.118, 1.872, 22.319], [8.74, 2.883, 15.763], [2.633, 5.526, 20.159], [1.752, 3.623, 22.036], [5.685, 2.453, 17.709], [7.772, 8.682, 20.187], [9.53, 7.121, 21.83], [7.002, 0.121, 22.032], [1.447, 6.572, 14.521], [8.14, 1.409, 19.423], [8.97, 2.274, 17.654], [0.277, 3.622, 23.424], [7.49, 7.693, 16.016], [2.866, 5.374, 22.319], [1.422, 5.375, 23.843], [9.534, 0.126, 21.834], [10.431, 5.282, 16.795], [4.28, 7.12, 21.835], [6.675, 1.869, 23.845], [8.729, 10.04, 19.007], [0.213, 5.351, 19.835], [1.99, 1.014, 17.636], [5.227, 9.198, 17.697], [4.151, 0.086, 18.785], [4.913, 7.597, 18.817], [5.467, 5.258, 19.575], [4.696, 5.3, 16.673], [0.277, 7.122, 23.416], [8.023, 5.51, 20.226], [1.749, 7.123, 22.024], [4.232, 8.87, 23.791], [8.116, 8.871, 22.311], [9.201, 5.461, 18.486], [0.639, 8.969, 15.59], [7.0, 7.122, 22.024], [1.424, 8.869, 23.841], [1.264, 7.149, 19.727], [9.481, 8.873, 23.787], [4.23, 5.375, 23.797], [0.178, 10.013, 19.351], [5.226, 9.214, 14.584], [2.838, 3.798, 18.186], [0.273, 8.04, 13.768], [6.114, 8.082, 11.702], [2.101, 0.064, 15.617], [9.352, 10.122, 15.324], [10.224, 7.469, 18.333], [6.56, 3.936, 16.189], [3.422, 7.476, 11.264], [4.396, 10.355, 16.187], [7.157, 10.119, 12.358], [8.806, 5.674, 14.09], [5.478, 7.934, 16.083], [3.314, 2.153, 15.534], [6.424, 3.288, 19.689], [9.373, 7.284, 15.112], [1.356, 3.438, 16.484], [8.132, 2.099, 12.716], [5.067, 5.993, 14.911], [7.648, 6.719, 17.917], [7.901, 7.41, 10.562], [9.505, 2.688, 14.008], [9.213, 0.333, 17.14], [5.078, 3.912, 14.365]]}, "structure_after_r2SCAN": {"cell_angstrom": [10.5, 10.5, 29.0], "elements": "O O Si O O O O Si Si O O Si O O O Si O O Si Si Si O O Si O O O Si O O Si Si O O O O O Si Si O O O Si Si O O Si O O Si O O O O O O O O O Si O Si Si O O O O Si Si O O Si Hf O O O Hf Hf O O O Hf O Hf O Hf Hf O O Hf Hf O O O O Hf O O O O Hf Hf O Hf Hf O O O O O O O O O Hf Hf Hf Hf O O O O O Hf O O Hf O O O O Hf O O O Hf Hf O O O Hf O O O Mg O Mg O Ca Mg O Ca O O Ca Mg O O Ca O Ca O Mg O Ca Mg O O", "tags": "100010111010110001101101111100110011101101010001000101011110010100001000112212121111212222222122211212122112112211121222122111111112122211221221111111111111111111111111", "positions_angstrom": [[9.231, 2.584, 10.362], [0.514, 7.755, 7.95], [7.578, 5.099, 5.988], [5.448, 2.96, 7.342], [4.57, 7.238, 13.7], [6.96, 9.418, 5.771], [10.181, 9.517, 12.879], [7.849, 2.385, 11.194], [2.631, 0.59, 9.426], [1.35, 4.02, 5.404], [3.62, 1.971, 12.763], [0.034, 3.964, 6.388], [1.334, 1.623, 9.672], [2.231, -0.244, 13.083], [3.249, 5.728, 5.634], [6.077, 6.374, 8.242], [7.47, 6.648, 5.414], [9.793, 6.105, 9.637], [0.311, 2.434, 10.677], [3.808, 7.034, 6.398], [5.66, 4.632, 10.602], [6.865, 3.642, 10.942], [5.039, 7.69, 5.569], [1.584, 4.827, 13.561], [0.703, 6.671, 11.686], [8.837, 5.628, 11.978], [0.362, 0.922, 14.511], [4.881, 7.075, 12.146], [6.71, 7.757, 7.675], [0.316, 5.029, 7.58], [7.93, 0.228, 9.202], [3.824, 2.79, 14.187], [4.504, 6.445, 7.772], [2.979, 3.756, 7.475], [2.481, 3.758, 14.364], [3.29, 0.148, 10.823], [0.529, 4.069, 10.803], [4.164, 3.02, 8.299], [10.157, 5.436, 11.122], [0.453, 1.58, 12.065], [4.05, 3.232, 5.151], [1.913, 6.089, 9.513], [5.555, 2.891, 5.736], [0.668, 0.275, 13.05], [9.461, 0.794, 8.582], [3.743, 1.508, 8.708], [9.966, 0.881, 7.052], [7.225, 1.1, 10.418], [0.534, 10.145, 6.74], [2.902, 4.169, 5.884], [2.411, 9.718, 8.479], [6.267, 5.96, 9.763], [6.595, 4.036, 5.224], [5.141, 5.435, 11.881], [0.008, 2.388, 6.776], [10.56, 4.199, 13.534], [4.926, 10.178, 12.988], [2.453, 5.025, 12.152], [8.202, 9.341, 9.906], [0.559, 6.25, 8.59], [9.084, 4.483, 5.822], [3.624, 0.384, 12.405], [1.488, 8.949, 7.394], [4.572, 3.903, 9.632], [8.576, 0.774, 6.242], [6.12, 1.372, 5.561], [6.996, 5.216, 7.523], [7.029, 0.372, 6.497], [2.251, 6.275, 11.125], [2.605, 8.134, 6.508], [6.599, 0.377, 8.121], [6.583, 7.89, 6.05], [2.337, -0.453, 19.336], [0.176, 2.707, 18.204], [7.051, 4.824, 23.557], [2.132, -0.424, 21.751], [4.032, 1.333, 17.376], [3.243, 8.322, 22.033], [7.471, 8.905, 17.515], [9.909, 3.074, 21.553], [8.033, 3.456, 17.942], [4.104, 5.493, 18.264], [7.58, 9.066, 14.567], [1.722, 3.282, 19.52], [4.609, 1.326, 23.522], [0.769, 6.753, 16.305], [0.657, -0.428, 23.138], [4.662, -0.424, 21.557], [9.858, 1.325, 23.513], [3.246, 1.325, 22.042], [8.493, 4.823, 22.03], [9.856, 4.828, 23.509], [7.052, 8.318, 23.558], [2.58, 1.438, 19.978], [1.8, 1.324, 23.565], [5.908, -0.43, 23.142], [4.66, 3.072, 21.558], [2.283, 6.618, 17.727], [7.198, 5.603, 14.895], [7.378, 3.071, 21.75], [6.901, 6.431, 19.54], [5.906, 6.57, 23.136], [2.86, 8.171, 19.936], [5.907, 3.071, 23.143], [8.495, 1.322, 22.035], [8.776, 2.352, 15.653], [2.906, 4.917, 19.913], [2.129, 3.073, 21.752], [5.797, 1.985, 17.589], [8.095, 8.142, 19.941], [9.907, 6.572, 21.546], [7.379, -0.428, 21.748], [1.556, 6.242, 14.333], [8.482, 0.841, 19.356], [9.046, 1.782, 17.554], [0.654, 3.073, 23.141], [7.652, 7.328, 15.917], [3.243, 4.825, 22.036], [1.799, 4.826, 23.559], [9.911, -0.423, 21.551], [10.578, 4.856, 16.452], [4.657, 6.571, 21.552], [7.052, 1.32, 23.562], [9.1, 9.475, 18.85], [0.491, 4.988, 19.482], [2.096, 0.355, 17.517], [5.499, 8.937, 17.594], [4.335, -0.277, 18.689], [5.179, 7.254, 18.619], [5.647, 4.85, 19.339], [4.733, 4.957, 16.558], [0.654, 6.573, 23.133], [8.288, 5.007, 19.968], [2.126, 6.574, 21.741], [4.609, 8.321, 23.508], [8.493, 8.322, 22.028], [9.411, 4.937, 18.207], [0.816, 8.603, 15.396], [7.377, 6.572, 21.74], [1.801, 8.32, 23.558], [1.243, 6.936, 19.533], [9.858, 8.324, 23.503], [4.607, 4.826, 23.513], [0.557, 8.943, 19.304], [5.4, 8.955, 14.553], [2.943, 3.179, 17.914], [0.388, 7.763, 13.61], [6.149, 7.958, 11.714], [2.372, -0.402, 15.48], [9.541, 9.764, 15.2], [10.191, 7.006, 18.003], [6.636, 3.56, 16.095], [3.464, 7.317, 11.265], [4.568, 9.992, 16.108], [7.218, 10.03, 12.439], [8.899, 5.379, 13.974], [5.671, 7.618, 16.002], [3.436, 1.785, 15.424], [6.523, 2.877, 19.571], [9.477, 6.999, 14.921], [1.342, 2.906, 16.224], [8.102, 1.954, 12.703], [5.178, 5.721, 14.844], [7.772, 6.187, 17.677], [7.939, 7.339, 10.608], [9.574, 2.393, 13.927], [9.567, -0.141, 17.069], [5.157, 3.62, 14.256]]}, "run_times": ["melt and quench of 2 cells with the learned potential PET-MAD, 64 runs (168 atoms): 3,122 to 6,261 s each on 4 vCPUs (AMD EPYC, Intel Xeon).", "r²SCAN relaxation, 127 runs (168 atoms): 114 to 1,164 s each on 16 vCPUs (AMD EPYC, Intel Xeon).", "HSE06 single point, 4 runs (168 atoms): 612 to 856 s each on 16 vCPUs (AMD EPYC, Intel Xeon)."]}